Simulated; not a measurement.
{"formula": "YPdAs", "space_group": "P-62m", "property": "optical response and colour of a metal", "method": {"name": "r²SCAN", "program": "dft", "known_error": "In our tests on 21 metals, its reflectance near 633 nm missed the measured one by 4 percentage points in the median, but by 19 to 28 in copper, TiN and AuAl₂, and in an earlier test by 38 in VN."}, "notes": ["The spectrum is that of independent particles, without local fields or spin–orbit coupling. The free electrons' damping isn't calculated, but taken as 0.1 eV. The transitions between bands are smeared by 0.1 eV, and their lifetimes, which would smooth peaks and dips, are left out.", "A reflectance is a flat surface's at normal incidence, and the colour is that of its mirror reflection in daylight. They and ε are means over polarisations. The film is free-standing and has that mean ε, and the sunlight is AM1.5G. The sphere is far smaller than the wavelength, and a value for a range is a mean over photon energy."], "caution": "Some of these results are doubtful; see the notes after them.", "values": {"unscreened_plasma_energy_of_free_electrons_eV": null, "polarisation_of_plasmon_and_onset": "none, as they are those of the mean ε", "lowest_plasmon_eV": null, "interband_onset_eV": null, "reflectance_percent": {"450 nm": 43, "550 nm": 42, "633 nm": 45, "650 nm": 46}, "permittivity_at_633_nm": {"ε1": 11, "ε2": 17}, "interband_ε2": {"0.5 eV": 12, "0.75 eV": 8.7, "1 eV": 9.9, "1.25 eV": 11, "1.5 eV": 13, "2 eV": 16, "3 eV": 14, "5 eV": 7.8}, "colour_CIELAB": {"L*": 72, "a*": 2, "b*": 0, "C*": 2}, "sunlight_absorbed_by_an_opaque_piece_percent": 56, "daylight_through_a_10_nm_film_percent": 29, "width_of_hyperbolic_range_eV": 0.12, "absorption_of_a_small_sphere_in_water_um2_per_um3": {"400 to 700 nm": 11, "700 to 1350 nm": 3.1}, "mean_interband_ε2_from_800_to_2500_nm": 10}, "structure": {"cell": {"a": 7.081, "c": 4.008}, "sites": [["Y", "3f", 0.4018, 0, 0], ["Pd", "3g", 0.7345, 0, 0.5], ["As", "1a", 0, 0, 0], ["As", "2d", "1/3", "2/3", 0.5]], "relaxed_in": "r²SCAN", "starting_structure": "a calculated one from the Alexandria database"}, "ground_state": {"method": "r²SCAN", "program": "dft", "energy_above_hull_meV_per_atom": 13, "magnetic_order": "none"}, "notes_on_the_results": {"notes": ["In this method it is a semimetal, whose few free carriers depend on how the Fermi level is smeared. Their plasma energy comes out about 1.3 eV (1.0 across c and 1.8 along c), which is too rough to count as a value, and the plasmon gets none either.", "Up to 8 eV, the mean ε₂ of the transitions between bands has a local peak of 18 at 1.8 eV. It is already over 1 at 0.3 eV, the lowest energy that is looked at, so no onset is given.", "The absorption of a small sphere of it in water has no strong, clear peak between 0.5 and 5 eV, but rises to 53 μm² per μm³ by 5 eV. The sphere's plasmon needs ε₁ near −3.5 and a small ε₂.", "From 0.47 eV to 0.59 eV the crystal is hyperbolic: ε₁ is negative for one polarisation and positive for another, and in both larger in size than ε₂. The loss matters least at 0.52 eV, where ε is 18 + 8.8i across c and −21 + 19i along c. Its lower end is set by the negative ε₁, and just beyond it ε is −31 + 32i along c. Its upper end is set by the negative ε₁, and just beyond it ε is −11 + 11i along c.", "The remaining notes are on the crystal's structure and ground state.", "Another structure of this formula, one built by analogy with a form of TbPdAs, in space group Pnma, lies 13 meV per atom below the crystal."]}, "run_times": {"this_property": ["r²SCAN single point with independent-particle optics (9 atoms, 396 k-points, 148 bands, k·p interpolation between the k-points): 94 s on 4 vCPUs (AMD EPYC)."]}}